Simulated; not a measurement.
{"formula": "Cs2In2Bi2O", "space_group": "C2/m", "property": "electric field gradients and quadrupole couplings", "method": {"name": "r²SCAN+rVV10", "program": "dft", "known_error": "In our tests on 74 crystals, 83 quadrupole couplings of various elements lay typically 10% from the measured ones, and within 25% four times in five, though small ones can be far off."}, "notes": ["The gradients are for atoms at rest. Vzz is the tensor's principal value of largest size. A coupling is the size of eQVzz/h, for the isotope's tabulated quadrupole moment Q (Stone, IAEA, INDC(NDS)-0833, 2021, and for Bi arXiv:2503.19488). The gradients are calculated with harder PAW data than usual, which can change the gradients at elements other than Bi by about a tenth.", "Spin–orbit coupling is left out, which can move the gradients at and beside In and Bi. In our tests it moved some heavy elements' by next to nothing, and Bi's in Bi₂Se₃ by over half.", "The remaining notes are on the crystal's structure and ground state.", "The ground state's two gaps alone don't show whether spin–orbit coupling has inverted the bands.", "Without spin–orbit coupling, the gap in r²SCAN+rVV10 of a compound of Pb, Bi or Po can be far wider than the real one, as it is in PbTe and Bi₂Te₃.", "With spin–orbit coupling a gap in r²SCAN+rVV10 is usually too narrow, unless the bands are inverted, so it needn't be nearer the real one than the gap without."], "caution": "Some of these results are doubtful; see the notes after them.", "structure": {"cell": {"a": 13.781, "b": 4.734, "c": 8.656, "beta": 121.93}, "sites": [["Cs", "4i", 0.4546, 0, 0.7104], ["In", "4i", 0.1697, 0, 0.0645], ["Bi", "4i", 0.1918, 0, 0.7358], ["O", "2a", 0, 0, 0]], "relaxed_in": "r²SCAN+rVV10", "starting_structure": "a calculated one from the Alexandria database"}, "values": {"sites": {"Cs": {"Vzz_1e21_V_per_m2": 2.38, "asymmetry": 0.85, "isotope": "133Cs", "quadrupole_coupling_size_MHz": 0.197, "highest_NQR_line_MHz": 0.039}, "In": {"Vzz_1e21_V_per_m2": 3.0, "asymmetry": 0.1, "isotope": "115In", "quadrupole_coupling_size_MHz": 56.0, "highest_NQR_line_MHz": 9.33}, "Bi": {"Vzz_1e21_V_per_m2": -19.2, "asymmetry": 0.97, "isotope": "209Bi", "quadrupole_coupling_size_MHz": 196, "highest_NQR_line_MHz": 30.0}, "O": {"Vzz_1e21_V_per_m2": 10.7, "asymmetry": 0.04, "isotope": "17O", "quadrupole_coupling_size_MHz": 6.64, "highest_NQR_line_MHz": 1.99}}}, "ground_state": {"method": "r²SCAN+rVV10", "program": "dft", "energy_above_hull_meV_per_atom": 21, "magnetic_order": "none"}, "notes_on_the_results": {"notes": ["By Löwdin's projections, Bi's p orbital along the axis of Vzz holds 1.25 electrons, and the two across it 1.13 each on average. These counts move charge from anions to cations, so they compare only between sites with like neighbours, and to about 0.03 electron. In our tests an imbalance of under 0.2 electron followed the gradient poorly.", "Where the asymmetry is near 1, Vzz's sign and axis say little."]}, "run_times": {"this_property": ["r²SCAN+rVV10 single point with electric field gradients (7 atoms, 192 k-points, 800 eV cutoff): 72 s on 4 vCPUs (Intel Xeon).", "r²SCAN+rVV10 single point (7 atoms, 192 k-points): 31 s on 4 vCPUs (Intel Xeon).", "Together these used 6.9 vCPU-minutes."]}}